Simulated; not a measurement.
{"formula": "Sr2GdCu2NbO8", "space_group": "I4/mcm", "property": "Bader charges", "method": {"name": "r²SCAN+U (U = 3 eV on Cu), with Bader's analysis of the density", "program": "our DFT code", "known_error": "In our tests on over 100 crystals, our DFT code's and VASP's mean charges of an element differed by 0.01 e in the median, and by about 0.3 e at most, in perchlorates, where our DFT code's match a calculation with all the electrons."}, "notes": ["A Bader charge is not an oxidation state: in a salt it's usually smaller, and in an alloy it also counts how the atoms share the space.", "Our own script averages the atoms' charges, and gives any maximum of the density on a bond between two like atoms of a non-metal or metalloid to those atoms.", "The remaining notes are on the crystal's structure and ground state.", "In our tests on ten oxides and oxychlorides of divalent Cu, the gap in r²SCAN with a U missed measured ones by 0.4 eV on average, and was from 1.0 too narrow to 0.4 too wide.", "r²SCAN+U can choose the wrong magnetic order, or give one to a crystal that really has none."], "values": {"mean_charges_e": {"Sr": 1.64, "Gd": 2.14, "Cu": 1.11, "Nb": 2.86, "O": -1.31}, "mean_basin_volumes_Å3": {"Sr": 16.2, "Gd": 13.6, "Cu": 9.5, "Nb": 8.8, "O": 12.6}}, "structure": {"cell": {"a": 5.468, "c": 23.3}, "sites": [["Sr", "8g", 0, 0.5, 0.1001], ["Gd", "4b", 0, 0.5, 0.25], ["Cu", "8f", 0, 0, 0.1792], ["Nb", "4c", 0, 0, 0], ["O", "8f", 0, 0, 0.0837], ["O", "8h", 0.1837, 0.6837, 0], ["O", "16l", 0.2434, 0.7434, 0.3135]], "relaxed_in": "r²SCAN+U (U = 3 eV on Cu)", "starting_structure": "a calculated one from the Open Quantum Materials Database"}, "ground_state": {"method": "r²SCAN+U", "program": "our DFT code", "energy_above_hull_meV_per_atom": 5, "magnetic_order": "antiferromagnetic"}, "run_times": {"this_property": ["Our DFT code, r²SCAN+U single point with Bader charges (28 atoms, 147 k-points, spin-polarised): 1.9 min on 16 vCPUs (AMD EPYC)."]}}